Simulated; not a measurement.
{"formula": "TlCeCdTe3", "space_group": "Cmcm", "property": "magnetic ground state among collinear orders", "method": {"name": "r²SCAN+rVV10", "program": "dft", "known_error": "On compounds of Ce, Yb and the actinides in our tests, it told rightly whether a magnet has a net moment or is an antiferromagnet in 29 of 41, and gave moments to 30 of 43 that have no magnetic order. Its competing phases and elements may have used any of our builds. Put on one zero, their energies agreed within 0.13 meV per atom in nine of ten, but about one magnetic run in fifty ended in another state."}, "notes": ["The moments are spins alone, and a site's is that within a sphere whose radius is about 0.4 of its atom's shortest bond.", "The values with spin–orbit coupling rest on a further run, with no atom moved and the spins started along c. All the others leave it out. A small change in Ce's spin doesn't show that the coupling matters little.", "r²SCAN leaves the 4f electron of trivalent Ce at the Fermi level, which can make an insulator a metal. A partly filled 4f shell has several states in r²SCAN, and a calculation can end in one that is up to 0.1 eV per atom above the lowest.", "The moment on Ce is the spin alone, without the orbital moment, which opposes the spin and is usually larger."], "caution": "Some of these results are doubtful; see the notes after them.", "values": {"magnetic_order": "antiferromagnetic", "kind_of_order_is_decided_in_this_method": true, "net_moment_μB_per_formula_unit": 0.0, "site_moments_μB": {"Ce": [1.05, -1.05]}, "with_spin_orbit": {"sizes_of_spin_moments_μB": {"Ce": 1.04}}, "without_it_on_the_same_k_points": {"sizes_of_spin_moments_μB": {"Ce": 1.05}}, "list_of_orders": [{"order": "the ground state's order (spins opposed in all of the Ce–Ce pairs at 4.56 Å, all at 5.98 Å and half at 7.89 Å)", "energy_meV_per_magnetic_atom": -1.6}, {"order": "spins opposed in all of the Ce–Ce pairs at 4.56 Å, half at 5.98 Å and half at 7.89 Å", "energy_meV_per_magnetic_atom": -1.3}, {"order": "spins opposed in all of the Ce–Ce pairs at 4.56 Å, none at 5.98 Å and half at 7.89 Å", "energy_meV_per_magnetic_atom": -1.0}, {"order": "spins opposed in none of the Ce–Ce pairs at 4.56 Å, all at 5.98 Å and none at 7.89 Å", "energy_meV_per_magnetic_atom": -0.6}, {"order": "parallel spins", "energy_meV_per_magnetic_atom": 0}]}, "structure": {"cell": {"a": 4.562, "b": 15.11, "c": 11.952}, "sites": [["Tl", "4c", 0, 0.2414, 0.25], ["Ce", "4a", 0, 0, 0], ["Cd", "4c", 0, 0.5337, 0.25], ["Te", "4c", 0, 0.9177, 0.25], ["Te", "8f", 0, 0.3588, 0.5588]], "relaxed_in": "r²SCAN+rVV10", "starting_structure": "a calculated one from the Open Quantum Materials Database"}, "ground_state": {"method": "r²SCAN+rVV10", "program": "dft", "energy_above_hull_meV_per_atom": 16}, "notes_on_the_results": {"notes": ["By their coarse meshes of k-points, the list's energies can be several meV off.", "Spins are opposed in all of the Ce–Ce pairs at 4.56 Å and in all at 5.98 Å. The spins form alternating (112) layers, 3.5 Å apart.", "This is the lowest state found from ten collinear starts. The list's distances and energies, per Ce, are from rougher runs with fewer k-points, on the structure relaxed from parallel spins. With the full k-points, and relaxed only where that promised a gain, this state lies 1.6 meV per Ce below parallel spins. Relaxing this order promised next to no gain, so its structure is the one to which the parallel start relaxed. The list leaves out further states, from −0.6 up.", "Beside the open 4f shell of trivalent Ce, the gap in r²SCAN+rVV10 usually opens at the 4f levels, and one of this size was typically a third of HSE06's in our tests."]}}